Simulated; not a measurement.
{"formula": "BaGa4Te7", "space_group": "Pmn2_1", "property": "band gap under pressure", "method": {"name": "r²SCAN+rVV10, from cells of slightly less and more volume with the shape and atoms relaxed, at 0 K", "program": "dft", "known_error": "In our tests of r²SCAN on nine mostly stiff crystals without moments, the gap's dE/d ln V was on average 1.0 eV from the measured one and its dE/dP 7 meV per GPa, though a soft crystal's error per GPa can be many times that."}, "notes": ["The slopes leave out spin–orbit coupling, which can change them.", "The remaining notes are on the crystal's structure and ground state.", "The gap in r²SCAN+rVV10 is typically 20 to 30% too narrow, by our tests.", "With spin–orbit coupling a gap in r²SCAN+rVV10 is usually too narrow, so it needn't be nearer the real one than the gap without."], "caution": "The crystal's structure or ground state is in some doubt; see the notes after the results.", "values": {"gap_slope_with_pressure_meV_per_GPa": -179, "gap_slope_with_log_volume_eV": 4.24, "least_direct_gap_slope_with_log_volume_eV": 4.17, "hydrostatic_bulk_modulus_GPa": 23.7}, "structure": {"cell": {"a": 16.608, "b": 7.029, "c": 6.74}, "sites": [["Ba", "2a", 0, 0.1447, 0], ["Ga", "4b", 0.1215, 0.6659, 0.334], ["Ga", "4b", 0.2489, 0.179, 0.3481], ["Te", "2a", 0, 0.8646, 0.4677], ["Te", "4b", 0.1111, 0.3154, 0.4547], ["Te", "4b", 0.1111, 0.6908, 0.9491], ["Te", "4b", 0.2394, 0.1839, 0.9528]], "relaxed_in": "r²SCAN+rVV10", "starting_structure": "a calculated one from the Alexandria database"}, "ground_state": {"method": "r²SCAN+rVV10", "program": "dft", "energy_above_hull_meV_per_atom": 24, "band_gap_eV": 1.23, "band_gap_with_spin_orbit_eV": 1.05, "magnetic_order": "none"}, "notes_on_the_results": {"notes": ["With 2% less and more volume (steps of 0.02 in ln V), and the shape and atoms relaxed, the pressure changes by +0.51 and −0.44 GPa, which is a bulk modulus of 23.7 GPa. Each 1% of volume changes a by 0.30%, b by 0.32% and c by 0.38%.", "The r²SCAN+rVV10 gap changes by −85 meV when squeezed and by +85 meV when stretched, so dE/d ln V is 4.24 eV and dE/dP is −178.9 meV per GPa.", "The least direct gap changes by −83 meV when squeezed and by +84 meV when stretched, so its dE/d ln V is 4.17 eV and its dE/dP is −175.9 meV per GPa.", "The remaining notes are on the crystal's structure and ground state.", "The ground state's band edges weren't searched for again with spin–orbit coupling, so its gap with that may be too wide."]}, "run_times": {"this_property": ["r²SCAN+rVV10 relaxation in a fixed cell, 8 runs (24 atoms, 60 k-points): from 31 s (3 steps) to 2.8 min (5 steps) on 16 vCPUs, summing to 14 min.", "r²SCAN+rVV10 single point with band energies, 3 runs (24 atoms, 18 k-points): from 16 s (bands at 26 k-points) to 70 s (bands at 35 k-points) on 16 vCPUs, summing to 2.4 min.", "Together these used 4.5 vCPU-hours."]}}